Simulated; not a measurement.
{"formula": "Ca2Cu2Ag", "space_group": "P4/mbm", "property": "relaxed structure and formation energy", "method": {"name": "r²SCAN", "program": "dft", "known_error": "On alloys and other crystals with few anions or none in our tests, it missed measured formation enthalpies by 0.05 eV per atom and volumes by 1.5% on average. Its competing phases and elements may have used any of our builds. Put on one zero, their energies agreed within 0.13 meV per atom in nine of ten, but about one magnetic run in fifty ended in another state."}, "notes": ["A learned potential took the relaxation's first steps, and DFT finished it. No distortion of lower symmetry was looked for, except any that an order of spins or orbitals brings, so the crystal may be unstable against one.", "The hull is built from a list of measured and predicted phases of these elements, in the same method. Most of those were relaxed by a learned potential and then loosely by DFT, which in a few left the potential's cell as it was.", "In our tests the cohesive energies of 22 transition metals missed by 0.4 eV per atom on average, and a compound carries its elements' errors in proportion.", "The states at the Fermi level are averaged over about 0.1 eV.", "The formation energy is relative to fcc Ca, fcc Cu and fcc Ag.", "Our list of phases has no other structure of this formula, so none was compared."], "values": {"formation_energy_eV_per_atom": -0.109, "energy_above_hull_meV_per_atom": 82, "cohesive_energy_eV_per_atom": 3.07, "band_gap_eV": 0.0, "states_at_fermi_level_per_eV_per_atom": 0.4, "unenhanced_sommerfeld_coefficient_mJ_per_K2_per_mol_of_atoms": 0.95, "density_g_per_cm3": 4.89, "volume_Å3_per_atom": 21.42, "magnetic_order": "none", "dimensions_of_bonding": 3, "is_polar": false, "nearest_neighbours_Å": {"Cu–Cu": 2.4, "Ca–Cu": 2.91, "Cu–Ag": 2.91}, "neighbours": {"Ca": "6 Cu (2 at 2.91 and 4 at 3.00 Å) and 4 Ag at 3.35 Å", "Cu": "1 Cu at 2.40 Å, 6 Ca (2 at 2.91 and 4 at 3.00 Å) and 2 Ag at 2.91 Å", "Ag": "4 Cu at 2.91 Å and 8 Ca at 3.35 Å [distorted cuboctahedron]"}, "shortest_distances_of_other_pairs_Å": {"Ca–Ca": 3.71}, "lowest_mixture_of_other_formulas": [{"formula": "Ca5Ag3", "space_group": "I4/mcm", "share_of_atoms": 0.48, "formation_energy_eV_per_atom": -0.257, "structure_is_from": "the Materials Project"}, {"formula": "CaCu5", "space_group": "P6/mmm", "share_of_atoms": 0.48, "formation_energy_eV_per_atom": -0.115, "structure_is_from": "the Materials Project"}, {"formula": "CaAg", "space_group": "Cmcm", "share_of_atoms": 0.04, "formation_energy_eV_per_atom": -0.306, "structure_is_from": "the Materials Project"}], "energy_above_that_mixture_meV_per_atom": 82}, "structure": {"cell": {"a": 7.274, "c": 4.048}, "sites": [["Ca", "4g", 0.1802, 0.6802, 0], ["Cu", "4h", 0.3832, 0.8832, 0.5], ["Ag", "2b", 0, 0, 0.5]], "relaxed_in": "r²SCAN", "before_relaxation": {"source": "a calculated one from the Alexandria database", "space_group": "P4/mbm", "cell": {"a": 7.379, "c": 4.045}, "sites": [["Ca", "4g", 0.1791, 0.6791, 0], ["Cu", "4h", 0.3824, 0.8824, 0.5], ["Ag", "2b", 0, 0, 0.5]]}}, "notes_on_the_results": {"notes": ["No lower state came from starting with parallel spins."]}, "run_times": {"relaxation_and_ground_state": ["The learned potential PET-MAD, first guess at the structure, which DFT may not use (10 atoms): 21 s on 4 vCPUs (Intel Xeon).", "r²SCAN single point, 5 runs (10 atoms): from 5 s (160 k-points, light settings) to 17 s (48 k-points, spin-polarised) on 4 vCPUs (AMD EPYC), summing to 60 s.", "r²SCAN relaxation, 2 runs (10 atoms): 7 s (225 k-points, 6 steps) and 14 s (400 k-points, 5 steps) on 16 vCPUs.", "r²SCAN single point with band energies (10 atoms, 216 k-points, bands at 128 k-points): 23 s on 16 vCPUs (Intel Xeon).", "Together these used 17 vCPU-minutes."]}}